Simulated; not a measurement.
{"formula": "MnFe2F8", "space_group": "I-42m", "property": "altermagnetism and spin splitting", "method": {"name": "r²SCAN+U (U = 1.7 eV on Mn and 2.5 eV on Fe)", "program": "dft", "known_error": "Its classing of a given order agreed with a second analysis for all 137 antiferromagnets in our tests, so it is as sure as the calculated order and structure."}, "notes": ["The remaining notes are on the crystal's structure and ground state.", "In our tests on five chlorides and bromides, the gap in r²SCAN with a U was up to 1.5 eV too narrow. We have tested no fluoride, whose gap may be several eV too narrow.", "r²SCAN+U can choose the wrong magnetic order, or give one to a crystal that really has none."], "values": {"is_altermagnet": false, "largest_spin_moment_within_a_sphere_μB": 4.18}, "structure": {"cell": {"a": 4.698, "c": 11.343}, "sites": [["Mn", "2a", 0, 0, 0], ["Fe", "4e", 0, 0, 0.3206], ["F", "8i", 0.2042, 0.2042, 0.1896], ["F", "8i", 0.2171, 0.2171, 0.427]], "relaxed_in": "r²SCAN+U (U = 1.7 eV on Mn and 2.5 eV on Fe)", "starting_structure": "a calculated one from the Open Quantum Materials Database"}, "ground_state": {"method": "r²SCAN+U", "program": "dft", "energy_above_hull_meV_per_atom": 31, "magnetic_order": "antiferromagnetic"}, "notes_on_the_results": {"notes": ["In the calculated order, spins are parallel out to 3.64 Å, and opposed in all of the Fe–Fe pairs at 3.69 Å and in all of the Fe–Mn pairs at 3.90 Å. The real crystal's pattern can be another.", "It isn't an altermagnet, since a translation takes one spin's atoms to the other's, which makes the two spins' bands the same at every k-point. None of the orders that were searched is one.", "The remaining notes are on the crystal's structure and ground state.", "The crystal's relaxation began in space group I-4 with 11 atoms in the primitive cell, and ended within 0.03 Å of the higher symmetry of space group I-42m."]}}